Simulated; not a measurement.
{"series": "Pt(CH3)2(Cp)* → Pt(CH3)(Cp)* + CH3* (Cp is cyclopentadienyl, C5H5), on the clean faces of conductors", "what_changes": "the face", "about": "These values are gathered from the members' own records, and the series may have further members that aren't given here. A pair of members is compared in the methods that have both. The methods disagree on it if two put it in opposite orders, each by more than any stated margin, and it's otherwise too close to tell if one is within that margin. Signs are counted likewise. A percentage is null where the mean size is within the margin. Agreement between methods doesn't show that they're right.", "quantities": [{"quantity": "the reaction's energy, in eV", "methods_and_checks": ["Plane-wave PAW DFT. rev-vdW-DF2 made the structures and vibrations, from starts that learned potentials proposed, and r²SCAN+rVV10, optB88-vdW and RPBE are single points on those structures. optB88-vdW is close kin to rev-vdW-DF2, so their agreement shows little, and RPBE has no dispersion, so it binds large fragments too weakly. A star marks what is adsorbed. Each fragment is alone in its cell on a clean face, where a film that grows is crowded and rough. Energies are electronic, with no zero-point energy unless they say so. Against 9 binding energies of H, O and small molecules on Ru, Rh and Ir, derived from measurements, the mean absolute error was 0.33 eV (29% of the mean size) in rev-vdW-DF2, 0.49 (43%) in r²SCAN+rVV10, 0.33 (29%) in optB88-vdW and 0.29 (25%) in RPBE. In rev-vdW-DF2, all of them were too strong. RPBE's error is mostly that of NH₃ and two alkanes, which it binds too weakly or not at all. In rev-vdW-DF2, 7 differences between them of over 0.2 eV (0.61 on average) were 25% off, and 100% had the right sign. So rev-vdW-DF2 missed our pass mark (0.2 eV and 25%, with differences under 50% off and 85% right in sign). Trends between faces are barely tested. No measured case had a halogen, a precursor or a large ligand, or was on Mo or a compound. In all 26 whole reactions that were checked against tabulated enthalpies (of metal halides, carbonyls and RuO₄), all four methods put the way from the gaseous precursor to the film too far uphill, by a mean 1.6 to 1.9 eV a molecule (47% to 57% of the mean size). Their spread doesn't show this error, and how it's shared among the steps is unknown."], "members": [{"member": "Pt(111)", "note": "Pt(CH3)2(Cp)* has a ring that lies on the slab, and holds its Pt by only one carbon, so it's well on the way to splitting. Pt(CH3)(Cp)* has a ring that lies on the slab, and holds its Pt by only one carbon, so it's well on the way to splitting.", "rev-vdW-DF2": -0.25, "r²SCAN+rVV10": -0.34, "optB88-vdW": -0.24, "RPBE": -0.24}, {"member": "PtSi(011)", "note": "Pt(CH3)(Cp)* moves an atom of the slab by 0.9 Å, so it doesn't simply lie on the face as that was cut.", "rev-vdW-DF2": -1.14, "r²SCAN+rVV10": -1.32, "optB88-vdW": -1.13, "RPBE": -1.15}], "agreement": {"margin": 0.05, "all methods but RPBE": {"on_each_member's_sign": {"agree": 2, "disagree": 0}, "on_each_pair's_order": {"agree": 1, "disagree": 0}}, "all methods": {"on_each_member's_sign": {"agree": 2, "disagree": 0}, "on_each_pair's_order": {"agree": 1, "disagree": 0}}, "r²SCAN+rVV10 against rev-vdW-DF2": {"on_each_member's_sign": {"agree": 2, "disagree": 0}, "on_each_pair's_order": {"agree": 1, "disagree": 0}, "mean_difference": -0.135, "mean_absolute_difference_as_percent_of_the_mean_size": 19.4, "mean_absolute_difference_in_changes_between_members_as_percent_of_their_mean_size": 10.1}, "optB88-vdW against rev-vdW-DF2": {"on_each_member's_sign": {"agree": 2, "disagree": 0}, "on_each_pair's_order": {"agree": 1, "disagree": 0}, "mean_difference": 0.01, "mean_absolute_difference_as_percent_of_the_mean_size": 1.4, "mean_absolute_difference_in_changes_between_members_as_percent_of_their_mean_size": 0.0}, "RPBE against rev-vdW-DF2": {"on_each_member's_sign": {"agree": 2, "disagree": 0}, "on_each_pair's_order": {"agree": 1, "disagree": 0}, "mean_difference": 0.0, "mean_absolute_difference_as_percent_of_the_mean_size": 1.4, "mean_absolute_difference_in_changes_between_members_as_percent_of_their_mean_size": 2.2}}}, {"quantity": "the barrier, as the rise from the reactants to the highest of them, the top and the products, in eV", "methods_and_checks": ["Plane-wave PAW DFT. rev-vdW-DF2 made the structures and vibrations, from starts that learned potentials proposed, and r²SCAN+rVV10, optB88-vdW and RPBE are single points on those structures. optB88-vdW is close kin to rev-vdW-DF2, so their agreement shows little, and RPBE has no dispersion, so it binds large fragments too weakly. A star marks what is adsorbed. Each fragment is alone in its cell on a clean face, where a film that grows is crowded and rough. Energies are electronic, with no zero-point energy unless they say so. Against 15 barriers of small molecules on Ru, Rh, Ir and NiAl, derived from measurements (three are those of functionals that match molecular beams, one of them RPBE), the mean absolute error was 0.41 eV (46% of the mean size) in rev-vdW-DF2, 0.50 (55%) in r²SCAN+rVV10, 0.35 (39%) in optB88-vdW and 0.16 (18%) in RPBE. On average rev-vdW-DF2 put the 7 from the gas 0.56 eV (77%) too low, the 5 splittings on the surface 0.29 eV (31%) too low and the 3 recombinations 0.28 eV (22%) too high. In rev-vdW-DF2, 29 differences between them of over 0.2 eV (0.87 on average) were 58% off, and 86% had the right sign. So rev-vdW-DF2 missed our pass mark (0.2 eV and 25%, with differences under 50% off and 85% right in sign). RPBE met it. Trends between faces are barely tested. No measured case had a halogen, a precursor or a large ligand, or was on Mo or a silicide. In all 26 whole reactions that were checked against tabulated enthalpies (of metal halides, carbonyls and RuO₄), all four methods put the way from the gaseous precursor to the film too far uphill, by a mean 1.6 to 1.9 eV a molecule (47% to 57% of the mean size). Their spread doesn't show this error, and how it's shared among the steps is unknown."], "members": [{"member": "Pt(111)", "note": "Pt(CH3)2(Cp)* has a ring that lies on the slab, and holds its Pt by only one carbon, so it's well on the way to splitting. Pt(CH3)(Cp)* has a ring that lies on the slab, and holds its Pt by only one carbon, so it's well on the way to splitting.", "rev-vdW-DF2": 0.58, "r²SCAN+rVV10": 0.58, "optB88-vdW": 0.62, "RPBE": 0.82}, {"member": "PtSi(011)", "note": "Pt(CH3)(Cp)* moves an atom of the slab by 0.9 Å, so it doesn't simply lie on the face as that was cut.", "rev-vdW-DF2": 0.49, "r²SCAN+rVV10": 0.5, "optB88-vdW": 0.51, "RPBE": 0.48}], "agreement": {"margin": 0.05, "all methods but RPBE": {"on_each_member's_sign": {"agree": 2, "disagree": 0}, "on_each_pair's_order": {"agree": 1, "disagree": 0}}, "all methods": {"on_each_member's_sign": {"agree": 2, "disagree": 0}, "on_each_pair's_order": {"agree": 1, "disagree": 0}}, "r²SCAN+rVV10 against rev-vdW-DF2": {"on_each_member's_sign": {"agree": 2, "disagree": 0}, "on_each_pair's_order": {"agree": 1, "disagree": 0}, "mean_difference": 0.005, "mean_absolute_difference_as_percent_of_the_mean_size": 0.9, "mean_absolute_difference_in_changes_between_members_as_percent_of_their_mean_size": 11.1}, "optB88-vdW against rev-vdW-DF2": {"on_each_member's_sign": {"agree": 2, "disagree": 0}, "on_each_pair's_order": {"agree": 1, "disagree": 0}, "mean_difference": 0.03, "mean_absolute_difference_as_percent_of_the_mean_size": 5.6, "mean_absolute_difference_in_changes_between_members_as_percent_of_their_mean_size": 22.2}, "RPBE against rev-vdW-DF2": {"on_each_member's_sign": {"agree": 2, "disagree": 0}, "on_each_pair's_order": {"agree": 1, "disagree": 0}, "mean_difference": 0.115, "mean_absolute_difference_as_percent_of_the_mean_size": 23.4, "mean_absolute_difference_in_changes_between_members_as_percent_of_their_mean_size": 277.8}}}]}